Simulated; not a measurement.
{"formula": "BaUNpS6", "space_group": "P-31c", "property": "orbital make-up of the electronic states", "method": {"name": "r²SCAN+rVV10, with Löwdin's projections of the states", "program": "our DFT code", "known_error": "In our tests on 61 crystals, our DFT code and VASP agreed within 0.05 eV on a centre and 1 point on a share nine times in ten, but another choice of orbitals often changes a share by 10 to 60% of itself, and typically moves a centre by 0.1 eV, or by 0.3 for an early metal's d and 0.7 for a metal's p."}, "notes": ["Our DFT code projects the states on free atoms' orbitals, made orthogonal by Löwdin's method, and our own script averages over energy, so counts and shares are approximate.", "A shell's centre is the mean energy of the middle 80% of its filled states, over all its element's atoms, and its marks are the means around their 10% and 90% points. Its count includes its share of the bonds, so a formally empty shell has one too.", "Energies are from the valence-band top, and states are counted down to −12 eV, or −17 for Ba 5p, U 6d, Np 6d and S 3p. A shell may have gaps between its marks, so its centre is a mean and needn't be a level. Weight in a distant band can pull a mark far out, and the centre too.", "In reality the 5f states of U and Np are much changed by spin–orbit coupling and by correlation, which are left out, so their figures are only a rough guide.", "The shares of the highest filled and the lowest empty state are means over any states that are degenerate with them. Those within 0.3 eV can differ, since a flatter band nearby can outweigh that state.", "The rest of the states lies in shells that aren't named, such as most elements' outer s, or in no orbital, as between the atoms. Most metals' empty p shells aren't projected on, so their neighbours' counts and shares take in part of that weight.", "The empty d shell of Ba is projected on for the shares, and not for the counts.", "The d shells of Ba, U and Np are wide enough to take in part of the neighbours' states, so their weight in the filled states can be too high.", "These states are calculated without spin–orbit coupling, which would split Ba 5p.", "The remaining notes are on the crystal's structure and ground state.", "A partly filled 5f shell has several states in r²SCAN, and a calculation can end in one that is up to 0.1 eV per atom above the lowest, with another gap and another ranking of the magnetic orders.", "The ground state's moments on neptunium are the spins alone, without the orbital moments that spin–orbit coupling brings. The real moments on neptunium, and their order, may be quite different, or they may vanish.", "r²SCAN puts the filled 5f levels of neptunium too high and the empty ones too low, so the real gap may be much wider than r²SCAN's.", "The ground state's two gaps alone don't show whether spin–orbit coupling has inverted the bands.", "With spin–orbit coupling a gap in r²SCAN+rVV10 is usually too narrow, unless the bands are inverted, so it needn't be nearer the real one than the gap without.", "r²SCAN+rVV10 can choose the wrong magnetic order, or give one to a crystal that really has none."], "caution": "The crystal's structure or ground state is in some doubt; see the notes after the results.", "structure": {"cell": {"a": 6.942, "c": 12.665}, "sites": [["Ba", "2b", 0, 0, 0], ["U", "2c", "1/3", "2/3", 0.25], ["Np", "2d", "2/3", "1/3", 0.25], ["S", "12i", 0.013, 0.3891, 0.1346]], "relaxed_in": "r²SCAN+rVV10", "starting_structure": "a calculated one from the Alexandria database"}, "values": {"filled_shells": {"Ba 5p": {"electrons_per_atom": 6.0, "centre_eV": -12.31, "lower_mark_eV": -12.7, "upper_mark_eV": -11.0}, "U 6d": {"electrons_per_atom": 2.9, "centre_eV": null, "lower_mark_eV": null, "upper_mark_eV": -1.7}, "U 5f": {"electrons_per_atom": 2.7, "centre_eV": -1.28, "lower_mark_eV": -2.3, "upper_mark_eV": -0.4}, "Np 6d": {"electrons_per_atom": 2.3, "centre_eV": null, "lower_mark_eV": null, "upper_mark_eV": -1.4}, "Np 5f": {"electrons_per_atom": 3.9, "centre_eV": -0.56, "lower_mark_eV": -1.7, "upper_mark_eV": 0.0}, "S 3p": {"electrons_per_atom": 4.5, "centre_eV": -1.82, "lower_mark_eV": -3.1, "upper_mark_eV": -0.7}}, "shares_within_0.3_eV_of_the_valence_band_top_percent": {"Np 5f": 66, "S 3p": 22, "U 5f": 9, "U 6d": 1, "Ba 5d": 1, "the rest": 1}, "shares_within_0.3_eV_of_the_conduction_band_bottom_percent": {"U 5f": 78, "Np 5f": 15, "S 3p": 4, "Np 6d": 1, "Ba 5d": 1, "the rest": 1}, "shares_of_the_highest_filled_state_percent": {"Np 5f": 56, "S 3p": 31, "U 5f": 10, "U 6d": 1, "Np 6d": 1, "the rest": 1}, "shares_of_the_lowest_empty_state_percent": {"U 5f": 90, "Np 5f": 7, "S 3p": 2, "the rest": 1}}, "ground_state": {"method": "r²SCAN+rVV10", "program": "our DFT code", "energy_above_hull_meV_per_atom": 120, "magnetic_order": "antiferromagnetic"}, "notes_on_the_results": {"notes": ["Part of U 6d lies far down, among the s bands, which pull its lower mark down to −11.7 eV, and can pull its centre too, which comes out at −4.31 eV, so neither is given as a value.", "Part of Np 6d lies far down, among the s bands, which pull its lower mark down to −11.6 eV, and can pull its centre too, which comes out at −3.85 eV, so neither is given as a value.", "The highest energy at which Ba 5p holds most of the states is −12.43 eV, and the next band begins 0.05 eV above that.", "The remaining notes are on the crystal's structure and ground state.", "Against the structure on which the magnetic orders were first compared, the lowest one's relaxation strains the crystal by up to 1.2%."]}, "run_times": {"this_property": ["Our DFT code, r²SCAN+rVV10 single point with density of states, 2 runs (18 atoms, 75 k-points, 405-point k-mesh for the density of states, spin-polarised): 5.8 to 6.8 min each on 16 vCPUs (Intel Xeon).", "Of these, the runs added for the analysis of the shells (methods run: r²SCAN+rVV10) used 1.8 vCPU-hours.", "Of these, the runs added for the analysis of the band edges (methods run: r²SCAN+rVV10) used 94 vCPU-minutes.", "A calculation may also rest on runs that weren't added for it."]}}